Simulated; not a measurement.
{"subject": "a clean grain boundary", "material": "Rh (fcc)", "boundary": "Σ7 (111) twist boundary", "method": "Plane-wave PAW DFT in our DFT code, at 0 K, without vibrations or spin–orbit coupling. The cell is a periodic bicrystal of 84 atoms, with two equivalent boundaries about 13 Å apart. r²SCAN relaxed its atoms (to 0.01 eV/Å, from a shaken start in place of the program's test for saddles) and its third vector, with the other two held at r²SCAN's bulk lattice. The boundary's energy is the bicrystal's excess over the perfect crystal, on the same k-points in the plane. The work of separation is the energy to part one boundary into two faces in the same repeat, so it has no plastic work and no larger reconstruction. The faces are as the cut leaves them, and may keep part of the boundary. r²SCAN relaxed the faces on a coarser mesh, and their energy is on the bicrystal's. The values in PBEsol and RPBE are single points on r²SCAN's structures, scaled evenly to each method's own bulk volume. The bicrystal's mesh has 72 k-points, a Gaussian smearing of 0.15 eV is extrapolated to none, and the smooth cutoff's middle is 450 eV in r²SCAN, 450 eV in PBEsol and 450 eV in RPBE. The search for lower electronic states was on for these energies.", "search": "Potentials only proposed the structures. 1,502 trials, many with annealing, varied the grains' slide and the boundary's number of atoms, in repeats of up to 2 coincidence cells. Most ran on the learned potential NEP89, and the learned potential PET-MAD ranked the best. The first two searches, which were independent, ended on the same energy. r²SCAN relaxed 5 candidates, and this is the lowest that ended soundly, or the simplest within 0.003 J/m² plus 0.7% of it. The cut is the weakest that the potential found among 82 flat and wavy ones.", "lab_check": "This sort missed its lab check, of clean boundaries in metals. The median of three of our higher-energy boundaries stood for a polycrystal. The energies were measured hot, and ours are at 0 K. Works of separation are unchecked.", "our_tests": "These are of samples from all our crystals. Of 62 boundaries searched again, about three times as long and from other seeds, 4 fell by 3 to 5% in energy and no other by over 1%. In 30, grains 1.7 times as thick changed the energy by 1.3% on average (at most 6.5%), and the excess volume by 0.03 Å (10% of its mean). Relaxing 13 again, with no symmetry and the program's own tolerances and test for saddles, left 12 within 0.5%, while one grain of the other transformed. On six, VASP's r²SCAN was within 3% of our DFT code's in the work of separation, and in the energy within 4%, or 0.003 J/m² for a twin of 0.02.", "geometry": {"disorientation_deg": 38.2, "lower_grain's_directions": {"x": "[3-2-1]", "y": "[14-5]"}, "r²SCAN_lattice_constants_A": [3.801, 3.801, 3.801], "in_series": ["twist on (111), at 38.2° (the twist angle)"]}, "boundary_energy_J_m2": {"r²SCAN": 0.679, "PBEsol": 0.741, "RPBE": 0.608}, "work_of_separation_J_m2": {"r²SCAN": 3.86, "PBEsol": 4.18, "RPBE": 3.06}, "agreement": "The methods agree on the sign of the boundary's energy, and span 20% of r²SCAN's value. The methods agree on the sign of the work of separation, and span 29% of r²SCAN's value.", "r²SCAN_form": {"about": "A bond joins atoms within 3.24 Å. An atom is disturbed if its nearest shells, of twelve or more atoms, lie, as a root mean square, over a tenth of the shortest bond from their places in either grain. A hole's radius is the distance from its middle to the nearest nucleus. Counts are for one boundary.", "excess_volume_A3_per_A2": 0.1, "repeat_in_coincidence_cells": 1, "repeat's_area_A2": 43.8, "the_boundary's_plane_is": "no mirror or glide plane", "disturbed_atoms_per_nm2": 32.0, "net_bonds_missing_per_nm2": 4.6, "bonds_cut_in_separation_per_nm2": 43.4, "shortest_distances_A": {"bicrystal": {"Rh–Rh": 2.44}, "bulk": {"Rh–Rh": 2.69}}, "roomiest_hole's_radius_A": {"bicrystal": 1.92, "bulk": 1.9}}, "r²SCAN_sites": {"about": "The 7 most disturbed of the boundary's unlike sites, and then the bulk's.", "columns": ["element", "height_over_the_boundary_A", "in_each_repeat", "bonds", "shortest_bond_A", "mean_bond_A", "voronoi_volume_A3", "bader_charge_e"], "rows": [["Rh", 1.22, 2, 10, 2.44, 2.65, 14.2, 0.02], ["Rh", 1.17, 2, 12, 2.56, 2.72, 14.1, -0.01], ["Rh", 1.16, 2, 12, 2.55, 2.72, 14.1, -0.02], ["Rh", 1.14, 2, 12, 2.58, 2.72, 14.1, -0.02], ["Rh", 1.17, 2, 12, 2.55, 2.72, 14.1, -0.01], ["Rh", 1.15, 2, 12, 2.58, 2.72, 14.0, -0.01], ["Rh", 1.14, 2, 12, 2.56, 2.72, 14.1, -0.02], ["Rh", "bulk", null, 12, 2.69, 2.69, 13.7, 0.0]]}, "r²SCAN_other_forms": [{"repeat_in_coincidence_cells": 1, "boundary_energy_J_m2": 0.809, "excess_volume_A3_per_A2": 0.1}], "r²SCAN_structure": {"about": "The relaxed bicrystal, in Cartesian Å. One boundary lies at z = 13.27, and the other at about 0.", "cell": [[7.11, 0.0, 0.0], [3.555, 6.158, 0.0], [-3.377, -2.155, 26.534]], "atoms": ["Rh 2.56 1.22 1.14", "Rh 4.11 5.58 1.14", "Rh 5.11 0.27 1.15", "Rh 9.11 3.85 1.16", "Rh 4.56 2.88 1.17", "Rh 6.56 4.68 1.17", "Rh 7.11 2.05 1.22", "Rh 3.55 0.00 3.33", "Rh 1.03 0.88 3.34", "Rh 7.61 3.53 3.34", "Rh 5.59 1.75 3.34", "Rh 3.04 2.65 3.35", "Rh 9.66 5.28 3.35", "Rh 5.07 4.39 3.35", "Rh 1.52 2.35 5.53", "Rh 4.06 1.47 5.53", "Rh 6.09 3.22 5.53", "Rh 8.13 4.99 5.53", "Rh 6.61 0.59 5.53", "Rh 2.03 -0.30 5.54", "Rh 3.55 4.10 5.55", "Rh 7.11 2.05 7.71", "Rh 5.08 0.30 7.73", "Rh 0.51 -0.59 7.73", "Rh 4.57 2.93 7.73", "Rh 2.54 1.17 7.74", "Rh 6.61 4.69 7.74", "Rh 2.03 3.81 7.74", "Rh 5.60 1.77 9.91", "Rh 1.00 0.88 9.92", "Rh 7.63 3.51 9.92", "Rh 5.08 4.41 9.92", "Rh 3.05 2.63 9.93", "Rh 2.53 5.28 9.93", "Rh 3.56 0.00 9.94", "Rh 3.55 4.10 12.05", "Rh 6.11 3.27 12.10", "Rh 4.11 1.48 12.10", "Rh 1.56 2.30 12.10", "Rh 2.00 -0.27 12.12", "Rh 8.11 4.94 12.13", "Rh -0.56 0.58 12.13", "Rh 6.20 4.89 14.40", "Rh 5.65 2.26 14.40", "Rh 0.64 0.52 14.42", "Rh 3.08 1.42 14.43", "Rh 1.10 3.22 14.44", "Rh 5.20 -0.31 14.44", "Rh 3.64 4.05 14.48", "Rh 0.09 2.00 16.59", "Rh 5.18 3.75 16.60", "Rh 2.62 2.88 16.61", "Rh -0.41 -0.63 16.61", "Rh 4.64 1.12 16.61", "Rh 2.13 0.23 16.62", "Rh 7.71 4.65 16.62", "Rh -0.93 0.83 18.80", "Rh 4.15 2.59 18.80", "Rh 1.61 1.70 18.80", "Rh 2.12 4.35 18.80", "Rh 1.11 -0.93 18.80", "Rh 6.70 3.47 18.80", "Rh 3.64 -0.05 18.82", "Rh 3.64 4.05 20.98", "Rh 0.59 0.54 21.00", "Rh 2.63 -1.22 21.00", "Rh 5.68 2.30 21.00", "Rh 5.17 -0.35 21.00", "Rh 1.11 3.17 21.00", "Rh 3.14 1.42 21.00", "Rh -0.42 -0.65 23.18", "Rh 5.16 3.77 23.19", "Rh 2.64 2.88 23.19", "Rh 4.14 -1.52 23.19", "Rh 4.67 1.12 23.19", "Rh 2.11 0.25 23.20", "Rh 0.09 2.00 23.21", "Rh 3.64 -0.05 25.32", "Rh -0.92 0.78 25.37", "Rh -1.47 -1.85 25.37", "Rh 4.21 2.58 25.37", "Rh 6.65 3.48 25.39", "Rh 1.08 -0.89 25.40", "Rh 1.64 1.75 25.40"]}, "notes_on_the_results": {"doubts": ["In r²SCAN the cleaved cell is spin-polarised."]}, "run_times": ["search for the boundary's low forms, on the learned potential NEP89 (in LAMMPS) and the learned potential PET-MAD, 2 runs: 329 to 885 s each on 16 vCPUs (AMD EPYC).", "r²SCAN relaxation of the bulk, in our DFT code (1 atoms): 15 s on 16 vCPUs (AMD EPYC).", "r²SCAN relaxation of one form of the boundary, with single points of it and of the perfect crystal, in our DFT code, 5 runs (84 to 91 atoms): 548 to 1,247 s each on 16 vCPUs (AMD EPYC, Intel Xeon).", "r²SCAN single points of the bicrystal and the perfect crystal, in our DFT code, 2 runs (84 to 91 atoms): 1,708 to 3,082 s each on 16 vCPUs (AMD EPYC).", "search for the weakest cut, on the learned potential PET-MAD (84 atoms): 136 s on 16 vCPUs (AMD EPYC).", "r²SCAN relaxation and single point of the cleaved cell, in our DFT code (84 atoms): 3,555 s on 16 vCPUs (AMD EPYC).", "PBEsol relaxation of the bulk, in our DFT code (1 atoms): 12 s on 16 vCPUs (AMD EPYC).", "PBEsol single points of the bicrystal and the perfect crystal, in our DFT code (84 atoms): 1,543 s on 16 vCPUs (AMD EPYC).", "PBEsol single point of the cleaved cell, in our DFT code (84 atoms): 819 s on 16 vCPUs (Intel Xeon).", "RPBE relaxation of the bulk, in our DFT code (1 atoms): 13 s on 16 vCPUs (AMD EPYC).", "RPBE single points of the bicrystal and the perfect crystal, in our DFT code (84 atoms): 1,462 s on 16 vCPUs (AMD EPYC).", "RPBE single point of the cleaved cell, in our DFT code (84 atoms): 773 s on 16 vCPUs (AMD EPYC)."]}